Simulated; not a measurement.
{"formula": "YbSc3(BO3)4", "space_group": "P-1", "property": "effective masses", "method": {"name": "r²SCAN without spin–orbit coupling or phonons, as the bare bands' conductivity masses, averaged over each edge's carriers at 300 K", "program": "The DFT code and BoltzTraP2 26.3.1"}, "notes": ["A carrier's mass is the harmonic mean over directions.", "The distance to the next band is the least at one k-point, among the states within 0.1 eV of the edge.", "A density-of-states mass is that of one band with both spins which would hold as many carriers.", "Spin–orbit coupling on its heavy atoms can change the masses markedly.", "The moments are held in their order, which a real crystal may have lost at 300 K. Another order, even of nearly the same energy, can halve or double a heavy mass.", "Values are capped at 50 mₑ. A heavier mass is only rough, and the interpolation's noise can make it far too light.", "The calculated cell is nearly 2 copies of a smaller one. That folds the bands, so the next band can be the same one, brought from another wavevector.", "The remaining notes are on the crystal's structure and ground state.", "r²SCAN binds trivalent Yb too weakly, by about 0.6 eV for each Yb atom beyond its usual error, and divalent YbCl₂ by 0.4, in our tests against measurement. It also puts Yb's filled 4f levels too high, which narrows the gap of a compound of divalent Yb or closes it.", "Beside the open 4f shell of trivalent Ce, Eu or Yb, the gap in r²SCAN usually opens at the 4f levels, and was 4 to 8 times too narrow in our tests on five oxides.", "With spin–orbit coupling a gap in r²SCAN is usually too narrow, so it needn't be nearer the real one than the gap without.", "r²SCAN can choose the wrong magnetic order, or give one to a crystal that really has none."], "caution": "Some of these results are doubtful; see the notes after them.", "structure": {"cell": {"a": 4.801, "b": 5.872, "c": 7.607, "alpha": 104.98, "beta": 90.14, "gamma": 90.26}, "sites": [["Yb", "1a", 0, 0, 0], ["Sc", "1b", 0, 0, 0.5], ["Sc", "1e", 0.5, 0.5, 0], ["Sc", "1h", 0.5, 0.5, 0.5], ["B", "2i", 0.0025, 0.4955, 0.7471], ["B", "2i", 0.4977, 0.9973, 0.2573], ["O", "2i", 0.1434, 0.3542, 0.6018], ["O", "2i", 0.1518, 0.6314, 0.8917], ["O", "2i", 0.2116, 0.9965, 0.2603], ["O", "2i", 0.285, 0.4953, 0.2503], ["O", "2i", 0.3531, 0.8537, 0.6047], ["O", "2i", 0.3676, 0.1485, 0.8879]], "relaxed_in": "r²SCAN", "starting_structure": "a guess, made by putting other elements into another crystal's structure, and relaxing or resizing it with learned potentials"}, "values": {"electron_mass_mₑ": "over 50", "electron_masses_by_direction_mₑ": {"at 13° from the normal to the ac plane": "over 50", "at 10° from c": "over 50", "at 10° from a": "over 50"}, "electron_density_of_states_mass_mₑ": 20, "effective_density_of_conduction_states_at_300_K_per_cm3": 2.2e+21, "distance_to_the_next_conduction_band_of_its_spin_eV": 3.45, "distance_to_the_conduction_bottom_of_the_other_spin_eV": 3.52, "hole_mass_mₑ": 3.8, "hole_masses_by_direction_mₑ": {"at 14° from [011]": 2.5, "at 20° from [110]": 3.8, "at 11° from [1−11]": 7.7}, "hole_density_of_states_mass_mₑ": 2.1, "effective_density_of_valence_states_at_300_K_per_cm3": 7.6e+19, "distance_to_the_next_valence_band_of_its_spin_eV": 0.12, "distance_to_the_valence_top_of_the_other_spin_eV": 0.3}, "ground_state": {"method": "r²SCAN", "program": "dft", "energy_above_hull_meV_per_atom": 12, "magnetic_order": "ferromagnetic", "kind_of_order_is_decided_in_this_method": false}, "notes_on_the_results": {"notes": ["Electrons: 75 mₑ at 13° from the normal to the ac plane, 110 at 10° from c and 160 at 10° from a, with a harmonic mean of 100. Their density-of-states mass, that of one band with both spins which would hold as many carriers as all their valleys do, is 19.7 mₑ. At the edge's own wavevector, the next band of its spin lies 3.95 eV higher. Among the states within 0.1 eV of the edge, that vertical distance falls to about 3.45 eV. The other spin's edge lies about 3.52 eV higher.", "The gap of these bands, 0.90 eV, is well under HSE06's, 4.77, so their edges may be other states than the real ones, or have other shapes.", "The remaining notes are on the crystal's structure and ground state.", "Learned potentials relaxed some other structures of this formula and put them higher, and DFT didn't calculate them, so one may still be lower.", "The magnetic order is undecided, since the lowest states are too close to rank with confidence.", "The gap depends on the order: in r²SCAN and on the same k-points, another state, with opposed spins and no net moment, has a gap that is 0.07 eV wider."], "on_the_method": {"known_error": "We have no test on magnets or on bands as narrow as its electrons' and holes', whose masses depend strongly on the functional, and whose real carriers often hop as small polarons."}}, "run_times": {"this_property": ["r²SCAN single point with band energies, 5 runs (20 atoms, 224 k-points, spin-polarised): from 29 s (bands at 141 k-points) to 57 s (bands at 320 k-points) on 16 vCPUs (AMD EPYC), summing to 3.5 min.", "BoltzTraP2, band interpolation and Boltzmann transport (20 atoms, 6 bands, 411 irreducible k-points): 9 s on 4 vCPUs (AMD EPYC).", "Together these used 57 vCPU-minutes."]}}